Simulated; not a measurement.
{"formula": "V12Zn3Ga", "space_group": "Pmmm", "property": "magnetic ground state among collinear orders", "method": {"name": "r²SCAN", "program": "dft", "known_error": "On metals of V to Ni other than oxides and halides in our tests, it told rightly whether a magnet has a net moment or is an antiferromagnet in 82 of 96, made strong magnets' net moments 14% too large on average, and gave moments to 13 of 22 that have no magnetic order. Its competing phases and elements may have used any of our builds. Put on one zero, their energies agreed within 0.13 meV per atom in nine of ten, but about one magnetic run in fifty ended in another state."}, "notes": ["The moments are spins alone, and a site's is that within a sphere whose radius is about 0.4 of its atom's shortest bond.", "A label such as V1 counts that element's sites, in the structure's order.", "Plain r²SCAN's moments in the antiferromagnetic metals that we tested were about right where the measured ones are large, but 1 to 2 μB too high where those are about 2 μB or less. Plain r²SCAN also gives moments, small or large, to many metals that have no magnetic order."], "caution": "Some of these results are doubtful; see the notes after them.", "values": {"magnetic_order": "antiferromagnetic", "kind_of_order_is_decided_in_this_method": true, "net_moment_μB_per_formula_unit": 0.0, "site_moments_μB": {"V1": [1.31, -1.31], "V2": [1.25, -1.25], "V3": [1.15, -1.15], "V4": [1.15, -1.15]}, "list_of_orders": [{"order": "spins opposed in all of the V3–V3 pairs at 2.37 Å, all of the V3–V4 pairs at 2.37 Å and all of the V5–V5 pairs at 2.38 Å", "energy_meV_per_magnetic_atom": -16.9}, {"order": "spins opposed in all of the V3–V3 pairs at 2.37 Å, all of the V2–V2 pairs at 2.37 Å, all of the V3–V4 pairs at 2.37 Å and half of the V5–V5 pairs at 2.38 Å", "energy_meV_per_magnetic_atom": -15.4}, {"order": "spins opposed in none of the V3–V3 pairs at 2.37 Å, none of the V2–V2 pairs at 2.37 Å, all of the V3–V4 pairs at 2.37 Å and all of the V5–V5 pairs at 2.38 Å", "energy_meV_per_magnetic_atom": -15.0}, {"order": "the ground state's order (spins opposed in all of the V3–V3 pairs at 2.37 Å, all of the V2–V2 pairs at 2.37 Å and all of the V3–V4 pairs at 2.37 Å)", "energy_meV_per_magnetic_atom": -9.8}, {"order": "parallel spins (0.6 μB on V)", "energy_meV_per_magnetic_atom": 0}]}, "structure": {"cell": {"a": 4.761, "b": 4.803, "c": 9.582}, "sites": [["V", "2m", 0, 0.2515, 0], ["V", "2n", 0, 0.2504, 0.5], ["V", "2s", 0.5, 0, 0.1245], ["V", "2s", 0.5, 0, 0.3729], ["V", "4x", 0.2514, 0.5, 0.2498], ["Zn", "1f", 0.5, 0.5, 0], ["Zn", "2q", 0, 0, 0.2502], ["Ga", "1h", 0.5, 0.5, 0.5]], "relaxed_in": "r²SCAN", "starting_structure": "a calculated one from the Alexandria database"}, "ground_state": {"method": "r²SCAN", "program": "dft", "energy_above_hull_meV_per_atom": 32}, "notes_on_the_results": {"notes": ["By their coarse meshes of k-points, the list's energies can be several meV off.", "Spins are opposed in all of the V3–V4 pairs at 2.38 Å and in all of the V3–V3 pairs at 2.39 Å.", "This is the lowest state found from 45 collinear starts. The list's distances and energies, per magnetic atom, are from rougher runs with fewer k-points, on the structure relaxed from parallel spins. With the two compared states relaxed and with the full k-points, this state lies 28 meV per magnetic atom below parallel spins. The order that is lowest in the list ends 8.2 meV per magnetic atom above this one. The list leaves out further states, from −10.6 up. The atoms that count as magnetic here are 2/3 of the V.", "In its magnetic order, a distortion shifts atoms by up to 0.09 Å, which is averaged out in the structure that is given."]}}